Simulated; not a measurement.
{"material": "amorphous Zr₆₂Si₂₆Ti₁₂", "nominal_atomic_percent": {"Si": 26.0, "Ti": 12.0, "Zr": 62.0}, "how_its_cells_were_made": "The learned potential PET-MAD-S 1.6 cooled 6 melts of about 100 atoms (starting temperature 2400 to 2600 K) at 26 to 29 K/ps, with its pressure corrected to DFT's, to 45% of their starting temperature, and then to 300 K in a few ps. VASP, in r²SCAN at one k-point, without spin, then relaxed each glass's atoms and volume at 0 K. So fast a quench leaves more disorder than a real glass has, and the composition may really crystallise or unmix.", "cell": "Number 2 of 6. One cell's values scatter about the glass's.", "atoms_in_the_cell": {"Si": 26, "Ti": 12, "Zr": 62}, "structure": {"method": "A learned potential's quench, relaxed in r²SCAN by VASP.", "cubic_cell_side_angstrom": 12.579, "positions_angstrom": {"Si": [[1.23, 8.48, 9.51], [4.14, 1.25, 0.21], [8.07, 7.28, 5.01], [8.77, 6.92, 0.59], [6.29, 1.71, 3.57], [7.23, 11.84, 11.74], [5.67, 4.61, 11.53], [11.0, 0.11, 5.02], [8.27, 10.71, 2.94], [10.78, 0.51, 10.87], [11.7, 4.32, 6.85], [11.82, 8.76, 4.78], [1.82, 9.26, 6.12], [5.24, 9.85, 0.2], [9.32, 2.88, 10.84], [0.72, 0.15, 8.0], [0.62, 4.83, 0.94], [4.51, 1.47, 5.72], [8.0, 3.24, 4.59], [4.96, 6.28, 2.52], [3.07, 5.14, 5.64], [2.91, 5.62, 9.88], [4.78, 9.0, 8.46], [0.71, 9.55, 1.11], [5.6, 1.63, 9.28], [4.18, 10.6, 3.2]], "Ti": [[9.61, 9.63, 8.27], [3.34, 5.53, 12.49], [5.25, 3.89, 4.47], [8.07, 4.67, 12.25], [7.13, 3.65, 9.47], [12.28, 8.84, 7.46], [2.4, 2.66, 5.11], [0.01, 11.1, 6.05], [0.05, 1.82, 6.15], [7.85, 11.55, 7.11], [3.91, 3.0, 10.72], [1.58, 10.24, 11.37]], "Zr": [[9.32, 12.56, 0.79], [3.06, 1.39, 8.21], [10.13, 5.08, 4.67], [8.03, 9.56, 0.55], [10.54, 5.21, 1.75], [5.21, 3.56, 1.42], [10.28, 7.18, 6.75], [5.64, 6.4, 9.42], [7.56, 5.58, 2.89], [0.65, 0.56, 3.45], [10.55, 12.36, 7.73], [8.17, 0.63, 9.54], [12.3, 12.02, 0.38], [2.68, 4.9, 2.91], [1.46, 0.71, 10.85], [12.21, 10.83, 9.73], [11.11, 7.97, 9.89], [5.33, 11.8, 7.81], [6.05, 11.77, 4.78], [4.61, 12.06, 10.79], [2.51, 10.64, 8.46], [11.12, 10.68, 2.91], [0.23, 7.24, 2.54], [6.12, 12.22, 1.63], [1.86, 2.41, 1.13], [10.89, 8.74, 0.19], [8.32, 2.75, 1.81], [0.58, 6.35, 5.57], [0.14, 3.85, 3.72], [4.51, 9.57, 5.82], [1.74, 3.95, 7.8], [9.72, 2.47, 6.59], [6.63, 9.63, 10.21], [10.88, 5.41, 11.48], [1.16, 3.84, 11.02], [11.72, 2.44, 9.07], [0.14, 5.98, 8.81], [5.45, 6.6, 5.55], [3.68, 8.44, 10.93], [6.88, 1.82, 6.75], [3.19, 8.3, 1.43], [9.41, 10.04, 5.43], [3.7, 1.0, 3.04], [0.9, 7.15, 11.93], [6.26, 8.73, 3.18], [8.54, 0.43, 4.3], [9.63, 4.89, 8.79], [9.62, 8.0, 2.99], [3.19, 7.62, 4.28], [9.47, 10.67, 10.77], [7.21, 8.51, 7.29], [2.68, 12.1, 5.66], [11.46, 2.56, 0.1], [2.89, 7.21, 7.57], [4.69, 3.92, 7.56], [7.48, 5.02, 6.67], [6.03, 7.11, 0.09], [10.64, 2.07, 3.09], [1.55, 10.15, 3.56], [2.91, 11.46, 0.87], [8.38, 7.34, 10.43], [6.71, 1.96, 11.85]]}}, "density": {"method": "The volume that VASP's r²SCAN gave after the learned potential's quench.", "known_error": "Against 31 measured amorphous metals it was 3% high on average, and its root-mean-square error in a change was 9%.", "g_per_cm3": 5.81}, "resistivity": {"method": "Calculated by the Kubo–Greenwood formula, in r²SCAN without spin, by our plane-wave PAW DFT code, at 500 eV on a shifted 3×3×3 mesh. The formula's delta function is broadened to a half-width of 0.1 eV at 1/e of its height. The conductivity is averaged over the axes. The structure is VASP's relaxed one, with no thermal motion, so the temperature enters only by the Fermi function. Spin–orbit coupling, localisation beyond the cell, and a real sample's impurities, voids and surfaces are left out.", "known_error": "It narrowly missed our bar on 93 measured amorphous metals with under 40% of Mn, Fe and Co. It was about 10% low on average, and the root-mean-square error of the logarithm was 26% (32% among films), against 53% for one constant. By a split made afterwards, the 71 that are based on transition metals give 21% against 28%, with 83% of clearly different pairs in the right order, where our bar is 85%. All ten that measure over 300 µΩ cm came out at 0.4 to 0.7 of that. Only one of the 93 held nitrogen, and none was a boride or phosphide of an early transition metal.", "at_300_k_microohm_cm": 184.0, "at_other_broadenings_microohm_cm": {"0.05 eV": 190.0, "0.2 eV": 184.0, "0.4 eV": 178.0}, "notes_on_the_results": {"cautions": ["Among the checked alloys that were calculated at 100 to 200 µΩ cm, one constant did as well as this method (22%), so a small difference from another such alloy may not be real."]}}, "density_of_states": {"method": "Our sums over the same levels, in r²SCAN without spin, by our plane-wave PAW DFT code, each broadened by exp(−x²/s²) with s = 0.15 eV, and counting both spins.", "known_error": "It wasn't checked against measurements. A measured Sommerfeld coefficient is larger than the bare one, by the electrons' coupling to vibrations and spins.", "at_the_fermi_level_per_ev_and_atom": 0.88}, "run_times": ["r²SCAN ground state and Kubo–Greenwood sums in our DFT code (100 atoms): 249 s on 16 vCPUs (AMD EPYC)."]}